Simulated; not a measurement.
{"material": "amorphous PrYO₃ on 4H-SiC", "family": "amorphous insulators on GaN and silicon carbide", "design": {"channel": "4H-SiC", "host": "Y", "guest": "Pr", "share": 0.5, "nitrogen": 0}, "what": "one cell of amorphous PrYO₃", "formula": "Pr19Y19O57", "method": "Quenched from the melt with the learned potential PET-MAD, which also gave the vibrations, and relaxed with its cell in r²SCAN (our DFT code). The gap with vibrations is from one snapshot, so its difference from the gap at rest is noisy. A gap is at Γ. It passes over one filled level for every 20 anions, and up to as many empty ones that are spread over fewer than ten atoms. The optical permittivity is from r²SCAN in VASP.", "check_against_measurements": {"summary": "Barriers for holes were compared with 18 photoemission values from three groups, mostly of simple oxides on GaN. A change of insulator within one group's values was 0.63 eV off, against 1.03 eV for predicting no change, but among the metal oxides alone it was hardly better than predicting no change. Barriers for electrons failed the same check (1.6 eV off, no better than no change), and oxynitrides, the interface's own dipole and the other properties are unchecked.", "properties": {"barrier for holes": {"bar": "missed, with an error in a change of 0.63 eV, where 0.5 was allowed and predicting no change gives 1.03", "least_change_taken_as_resolved": "0.65 eV"}}, "failed": {"barrier for electrons": "an error in a change of 1.63 eV, against a bar of 0.50 and 1.60 for predicting no change"}}, "known_limit": "Against 12 measured cases on GaN and SiC, ten of this method's conduction edges were within about 0.8 eV, as often high as low. MgO's was about 3 eV too low, and that of an oxide of Al and Ti 1.5 eV too high. So a change in the barrier for electrons between insulators was no better than predicting none. Where our DFT code holds a lanthanide's 4f shell in the core, it uses pslibrary's PAW files with an added f projector. That projector was set by agreement with VASP, so a repeat in VASP isn't wholly independent.", "caveats": ["The learned potential treated Pr as La. DFT has Pr with its 4f shell in the core, so the edges leave out any 4f levels.", "By our own rule, a cell is partly crystallised if its cations' strongest Bragg peak is over half a perfect crystal's. Glassy ones have 0.15 to 0.4 of it, and some lie between.", "The hybrid's gaps of these glasses can miss those of real films by about 2 eV either way. Silica's is 9.9 eV against a measured 8.9 (Afanas'ev and Stesmans, 2000), and MgO's barriers on GaN are 2.3 eV for holes and 0.1 for electrons, against a measured 1.2 and 2.8 (Supardan and colleagues, 2019)."], "quench_ps": 13.8, "partly_crystallised": false, "density_g_cm3": 5.7, "optical_permittivity_zz": 3.973, "gap_ev": {"r2scan": 3.945, "hse06": 4.904, "dielectric_dependent_pbe0": 5.652, "dielectric_dependent_pbe0_with_vibrations": 5.499}, "cations": {"Pr": {"anions_around": 6.368, "median_bond_angstrom": 2.44}, "Y": {"anions_around": 5.947, "median_bond_angstrom": 2.287}}, "largest_force_left_ev_angstrom": 0.035, "structure_from_learned_potential": {"lattice_angstrom": [[11.7, 0.0, 0.0], [0.0, 11.7, 0.0], [0.0, 0.0, 11.7]], "sites_fractional": [["O", 0.4311, 0.8376, 0.4818], ["Pr", 0.26, 0.8864, 0.3789], ["O", 0.86, 0.0717, 0.5086], ["O", 0.1251, 0.2704, 0.2503], ["Pr", 0.1984, 0.4313, 0.1493], ["O", 0.6259, 0.3207, 0.6403], ["O", 0.3995, 0.3779, 0.754], ["O", 0.6213, 0.0382, 0.5265], ["O", 0.7218, 0.9456, 0.2683], ["O", 0.7891, 0.9778, 0.0246], ["O", 0.5994, 0.774, 0.9824], ["O", 0.7968, 0.8932, 0.8111], ["O", 0.9432, 0.7636, 0.024], ["Y", 0.7527, 0.9869, 0.6512], ["Pr", 0.9588, 0.571, 0.954], ["Pr", 0.5201, 0.6771, 0.4393], ["O", 0.3476, 0.0952, 0.9577], ["Y", 0.7672, 0.4618, 0.2156], ["O", 0.3636, 0.0522, 0.4339], ["O", 0.6168, 0.0734, 0.7716], ["Y", 0.0317, 0.8013, 0.6138], ["Pr", 0.2481, 0.2986, 0.6424], ["Pr", 0.7493, 0.71, 0.7464], ["Y", 0.0666, 0.3081, 0.9018], ["O", 0.9229, 0.4135, 0.8289], ["Y", 0.5097, 0.2227, 0.7548], ["O", 0.9568, 0.6609, 0.7304], ["O", 0.6597, 0.6294, 0.584], ["O", 0.0494, 0.9585, 0.7104], ["O", 0.2454, 0.0314, 0.2191], ["Y", 0.2967, 0.4911, 0.8809], ["Pr", 0.7749, 0.3007, 0.7919], ["O", 0.0218, 0.4239, 0.059], ["Y", 0.229, 0.0347, 0.821], ["O", 0.1294, 0.5142, 0.3178], ["O", 0.4349, 0.8472, 0.2422], ["Y", 0.8868, 0.9391, 0.3758], ["Y", 0.2671, 0.1918, 0.3558], ["O", 0.9466, 0.1757, 0.9834], ["O", 0.1055, 0.9833, 0.9652], ["O", 0.3419, 0.3415, 0.4467], ["O", 0.837, 0.8208, 0.5603], ["Y", 0.4404, 0.7725, 0.8534], ["Y", 0.0041, 0.1314, 0.6211], ["O", 0.8565, 0.1202, 0.7468], ["O", 0.3701, 0.2848, 0.2135], ["Y", 0.0567, 0.6838, 0.3506], ["Pr", 0.5445, 0.0058, 0.3498], ["Y", 0.5407, 0.4973, 0.6843], ["O", 0.6182, 0.3877, 0.1474], ["O", 0.3218, 0.8838, 0.7594], ["Y", 0.3856, 0.9774, 0.1006], ["O", 0.146, 0.4415, 0.7812], ["Pr", 0.7513, 0.1173, 0.1566], ["Y", 0.7965, 0.6587, 0.454], ["O", 0.4535, 0.5937, 0.8282], ["Pr", 0.134, 0.7999, 0.0394], ["O", 0.1282, 0.1948, 0.4919], ["Pr", 0.5997, 0.5152, 0.9787], ["Pr", 0.4984, 0.3787, 0.3209], ["O", 0.2425, 0.3292, 0.9794], ["O", 0.9283, 0.0593, 0.2376], ["Pr", 0.3747, 0.6781, 0.1528], ["O", 0.1198, 0.187, 0.7644], ["Pr", 0.7757, 0.7883, 0.1226], ["Y", 0.9312, 0.008, 0.8849], ["Pr", 0.4504, 0.9657, 0.6288], ["Pr", 0.438, 0.2571, 0.0336], ["Pr", 0.7366, 0.231, 0.4818], ["O", 0.136, 0.4342, 0.5491], ["O", 0.5565, 0.0617, 0.083], ["O", 0.0542, 0.8759, 0.4318], ["O", 0.5939, 0.309, 0.9049], ["Pr", 0.0763, 0.1173, 0.1328], ["O", 0.9075, 0.3158, 0.594], ["O", 0.426, 0.5598, 0.5543], ["Y", 0.6416, 0.9524, 0.9128], ["O", 0.8785, 0.7499, 0.3041], ["O", 0.1712, 0.6971, 0.5003], ["O", 0.6097, 0.1971, 0.3309], ["O", 0.3405, 0.8222, 0.0095], ["Pr", 0.0176, 0.3557, 0.4038], ["O", 0.1919, 0.7523, 0.2278], ["O", 0.6942, 0.5222, 0.8058], ["O", 0.3563, 0.1301, 0.7011], ["O", 0.8306, 0.3264, 0.3274], ["Y", 0.2645, 0.5323, 0.4607], ["O", 0.18, 0.61, 0.9939], ["O", 0.4053, 0.4985, 0.0492], ["Y", 0.9983, 0.4854, 0.662], ["O", 0.6749, 0.5701, 0.333], ["O", 0.7812, 0.5789, 0.0677], ["O", 0.3949, 0.5659, 0.3146], ["O", 0.9447, 0.5658, 0.4769], ["O", 0.5772, 0.8417, 0.7447]]}, "structure_after_r2scan": {"lattice_angstrom": [[11.587, 0.264, 0.651], [0.264, 11.486, 0.113], [0.651, 0.113, 11.598]], "sites_fractional": [["O", 0.4469, 0.833, 0.4581], ["Pr", 0.2668, 0.8779, 0.3821], ["O", 0.8587, 0.0725, 0.5295], ["O", 0.1164, 0.2713, 0.2543], ["Pr", 0.1935, 0.4308, 0.142], ["O", 0.6419, 0.3233, 0.6248], ["O", 0.3951, 0.3695, 0.7369], ["O", 0.6059, 0.0826, 0.5809], ["O", 0.7093, 0.8519, 0.3488], ["O", 0.7621, 0.9654, 0.0541], ["O", 0.5583, 0.7461, 0.9848], ["O", 0.7835, 0.8849, 0.8319], ["O", 0.9491, 0.7882, 0.0007], ["Y", 0.7411, 0.9995, 0.6825], ["Pr", 0.9801, 0.5916, 0.9352], ["Pr", 0.542, 0.6682, 0.4038], ["O", 0.362, 0.078, 0.9388], ["Y", 0.8146, 0.4562, 0.1784], ["O", 0.3738, 0.0475, 0.4139], ["O", 0.6233, 0.096, 0.8267], ["Y", 0.0347, 0.8022, 0.6223], ["Pr", 0.2479, 0.2926, 0.6399], ["Pr", 0.742, 0.7144, 0.732], ["Y", 0.0473, 0.3081, 0.9167], ["O", 0.9088, 0.412, 0.8455], ["Y", 0.516, 0.2065, 0.7223], ["O", 0.9509, 0.6645, 0.7394], ["O", 0.6606, 0.6369, 0.5632], ["O", 0.0491, 0.9519, 0.7285], ["O", 0.216, 0.0265, 0.2313], ["Y", 0.2961, 0.4867, 0.8722], ["Pr", 0.7686, 0.3025, 0.7834], ["O", 0.9982, 0.4345, 0.079], ["Y", 0.2256, 0.0328, 0.827], ["O", 0.1519, 0.5108, 0.3237], ["O", 0.4403, 0.8532, 0.2226], ["Y", 0.8818, 0.9353, 0.3951], ["Y", 0.2635, 0.1879, 0.3489], ["O", 0.9199, 0.182, 0.0189], ["O", 0.0977, 0.9945, 0.991], ["O", 0.3468, 0.331, 0.4368], ["O", 0.8409, 0.8221, 0.5691], ["Y", 0.4276, 0.7762, 0.8462], ["Y", 0.0023, 0.1274, 0.6347], ["O", 0.8581, 0.1131, 0.7752], ["O", 0.3669, 0.2769, 0.1962], ["Y", 0.0755, 0.682, 0.3651], ["Pr", 0.5503, 0.986, 0.3168], ["Y", 0.5471, 0.4952, 0.6699], ["O", 0.6645, 0.3672, 0.1241], ["O", 0.3126, 0.8788, 0.7463], ["Y", 0.3605, 0.9823, 0.1023], ["O", 0.1291, 0.4618, 0.8024], ["Pr", 0.7381, 0.1547, 0.1345], ["Y", 0.8017, 0.6758, 0.4364], ["O", 0.4448, 0.5962, 0.8124], ["Pr", 0.121, 0.8049, 0.0764], ["O", 0.1296, 0.1984, 0.4985], ["Pr", 0.6084, 0.5167, 0.9679], ["Pr", 0.5005, 0.3606, 0.2874], ["O", 0.2328, 0.319, 0.972], ["O", 0.8738, 0.073, 0.2621], ["Pr", 0.3894, 0.6787, 0.1316], ["O", 0.1127, 0.19, 0.7709], ["Pr", 0.7878, 0.771, 0.1433], ["Y", 0.9228, 0.9803, 0.907], ["Pr", 0.4495, 0.955, 0.6087], ["Pr", 0.4334, 0.2481, 0.004], ["Pr", 0.7409, 0.2255, 0.4657], ["O", 0.142, 0.4435, 0.5593], ["O", 0.5353, 0.0669, 0.1048], ["O", 0.0551, 0.8828, 0.4418], ["O", 0.5774, 0.3338, 0.8813], ["Pr", 0.0445, 0.1217, 0.1609], ["O", 0.9107, 0.317, 0.6071], ["O", 0.4464, 0.5434, 0.5302], ["Y", 0.6235, 0.9448, 0.9421], ["O", 0.9356, 0.7647, 0.272], ["O", 0.1893, 0.7039, 0.504], ["O", 0.6223, 0.1851, 0.3183], ["O", 0.3173, 0.831, 0.0072], ["Pr", 0.0197, 0.3694, 0.4187], ["O", 0.2154, 0.7482, 0.239], ["O", 0.6978, 0.5249, 0.7821], ["O", 0.3549, 0.1216, 0.6895], ["O", 0.8434, 0.3517, 0.3339], ["Y", 0.2851, 0.5263, 0.4567], ["O", 0.1751, 0.6137, 0.0054], ["O", 0.401, 0.4845, 0.041], ["Y", 0.9889, 0.486, 0.672], ["O", 0.727, 0.6036, 0.2869], ["O", 0.7883, 0.5937, 0.04], ["O", 0.4258, 0.5606, 0.294], ["O", 0.9485, 0.5768, 0.4867], ["O", 0.5754, 0.8624, 0.7456]]}, "run_times": ["r²SCAN and HSE06 on the channel's crystal in our DFT code (8 atoms): 8 s on 16 vCPUs (Intel Xeon).", "melt, quench and vibrations of the glass with PET-MAD, 6 runs (95 atoms): 1,879 to 1,915 s each on 4 vCPUs (AMD EPYC).", "r²SCAN relaxation of the glass in our DFT code, 6 runs (95 atoms): 164 to 748 s each on 16 vCPUs (AMD EPYC, Intel Xeon).", "levels of the glass in our DFT code, once with HSE06 and twice with dielectric-dependent PBE0, 6 runs (95 atoms): 259 to 414 s each on 16 vCPUs (AMD EPYC).", "melt and quench of the insulator on the channel with PET-MAD, 10 runs (270 atoms): 901 to 5,745 s each on 16 vCPUs (AMD EPYC, Intel Xeon).", "r²SCAN relaxation of the stack in our DFT code, 10 runs (366 atoms): 202 to 767 s each on 16 vCPUs (AMD EPYC, Intel Xeon)."]}